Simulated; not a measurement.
{"formula": "FeCo7Rh2", "space_group": "P-1", "property": "electric field gradients and quadrupole couplings", "method": {"name": "r²SCAN", "program": "dft", "known_error": "In our tests on 74 crystals, none a known magnet or with a U, 83 quadrupole couplings lay typically 10% from the measured ones, but small ones can be far off, and in four salts with nearly degenerate d orbitals Fe's Mössbauer splittings were mostly 1.6 to 3 times too large."}, "notes": ["The gradients are for atoms at rest. Vzz is the tensor's principal value of largest size. A coupling is the size of eQVzz/h, for the isotope's tabulated quadrupole moment Q (Stone, IAEA, INDC(NDS)-0833, 2021). A site's number counts its element's sites in the structure's order.", "The gradients are those of the magnetic state, whose order, uneven filling of the orbitals or slight distortion can give a site a gradient or an asymmetry that the structure's symmetry forbids. Where it makes a site's atoms differ, the largest is given. An NQR line leaves out the hyperfine field of that order, which would split it.", "The remaining notes are on the crystal's structure and ground state.", "r²SCAN puts the magnetic metals Cr, Fe and Co too low in energy beside many of their compounds, so one that has been made can seem unstable, most of all where that element is among its competing phases.", "r²SCAN can give a metal moments that are too large, or that the real one lacks, and can choose the wrong order."], "caution": "Some of these results are doubtful; see the notes after them.", "structure": {"cell": {"a": 4.409, "b": 4.42, "c": 6.766, "alpha": 102.51, "beta": 109, "gamma": 99.59}, "sites": [["Fe", "1a", 0, 0, 0], ["Co", "1g", 0, 0.5, 0.5], ["Co", "2i", 0.1999, 0.5943, 0.2011], ["Co", "2i", 0.3969, 0.6944, 0.8987], ["Co", "2i", 0.4039, 0.2082, 0.4015], ["Rh", "2i", 0.2085, 0.102, 0.7044]], "relaxed_in": "r²SCAN", "starting_structure": "a calculated one from the Alexandria database"}, "values": {"sites": {"Fe": {"Vzz_1e21_V_per_m2": -1.21, "asymmetry": 0.73}, "Co1": {"Vzz_1e21_V_per_m2": 0.81, "asymmetry": 0.73, "Vzz_axis": "at 41° to its shortest bond (to Co)", "isotope": "59Co", "quadrupole_coupling_size_MHz": 8.23, "highest_NQR_line_MHz": 1.66}, "Co2": {"Vzz_1e21_V_per_m2": -1.33, "asymmetry": 0.67, "Vzz_axis": "at 45° to its shortest bond (to Co)", "isotope": "59Co", "quadrupole_coupling_size_MHz": 13.5, "highest_NQR_line_MHz": 2.76}, "Co3": {"Vzz_1e21_V_per_m2": 0.98, "asymmetry": 0.85, "Vzz_axis": "at 77° to its shortest bond (to Rh)", "isotope": "59Co", "quadrupole_coupling_size_MHz": 9.97, "highest_NQR_line_MHz": 1.97}, "Co4": {"Vzz_1e21_V_per_m2": -0.77, "asymmetry": 0.35, "Vzz_axis": "at 60° to its shortest bond (to Co)", "isotope": "59Co", "quadrupole_coupling_size_MHz": 7.8, "highest_NQR_line_MHz": 1.65}, "Rh": {"Vzz_1e21_V_per_m2": 0.65, "asymmetry": 0.44}}}, "ground_state": {"method": "r²SCAN", "program": "dft", "energy_above_hull_meV_per_atom": 60, "magnetic_order": "ferromagnetic"}, "notes_on_the_results": {"notes": ["By Löwdin's projections, Co1's d orbitals hold 7.71 electrons, and dxy + dx²−y² − (dxz + dyz)/2 − dz² is +0.02, with z along the axis of Vzz; Co2's d orbitals hold 7.72 electrons, and dxy + dx²−y² − (dxz + dyz)/2 − dz² is −0.07, with z along the axis of Vzz; Co3's d orbitals hold 7.71 electrons, and dxy + dx²−y² − (dxz + dyz)/2 − dz² is +0.05, with z along the axis of Vzz. These counts move charge from anions to cations, so they compare only between sites with like neighbours, and to about 0.03 electron. A positive imbalance makes Vzz more positive, but uneven p orbitals, which aren't counted, often outweigh it.", "At Fe and Rh, a coarser mesh of k-points may change the gradient by up to a quarter, or by 0.04 × 10²¹ V/m² where it is small.", "Where the asymmetry is near 1, Vzz's sign and axis say little.", "The remaining notes are on the crystal's structure and ground state.", "The ground state leaves out spin–orbit coupling, which is strong on Rh, and can change or remove the moments, and with them the order and any gap."]}, "run_times": {"this_property": ["r²SCAN single point with electric field gradients (10 atoms, 3,680 k-points, spin-polarised): 7.7 min on 32 vCPUs (AMD EPYC).", "r²SCAN single point with electric field gradients (10 atoms, 1,728 k-points, spin-polarised): 5.1 min on 16 vCPUs (AMD EPYC).", "r²SCAN single point (10 atoms, 847 k-points, spin-polarised): 2.9 min on 16 vCPUs (AMD EPYC).", "Together these used 6.2 vCPU-hours."]}}